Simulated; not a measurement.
{"property": "migration barrier, by several methods", "host": "ZrO2", "host_structure": "monoclinic", "defect": "interstitial In", "charge": 3, "unpaired_electrons": 0, "definition": "The highest point of the lowest path that was found on which the guest can travel without end in at least one direction, counted from the defect's lowest form (a form is a relaxed local minimum), at a fixed charge and spin. As for diffusion in equilibrium, the path needn't pass through that form, though a guest that starts there has to get out of it first. The guest may take a host atom's site while that atom stays beside it (within 3.3 Å for the lowest form, unless the path has a lower one, and about 4.7 Å on the way, or 0.3 Å more in the larger cell). It leaves out the energy to form the defect, and any trapping at others. That path is r²SCAN's, for travel within the (-1 0 2) plane. A rough first look in r²SCAN tried the charges +3 and +1. This one was taken as the lowest of those over part of the gap. It needn't be the stable one at a given Fermi level.", "in_every_method": "The structures are r²SCAN's, in fixed supercells on the host's r²SCAN lattice, and the other methods' values are at those. A method shares the doubts of those that it builds on. There is no zero-point, thermal or spin–orbit term, and the two functionals have no added dispersion term. The values are for supercells with no spin polarisation, and a state with opposite moments on two parts of the defect can be lower. A charged cell has a uniform background, and no correction, which would nearly cancel in a barrier.", "check_against_measurements": "The only measured barriers of interstitials in oxides were of H, Li and He in TiO₂, SnO₂ and In₂O₃. The methods agreed far better with each other than with those. The search can miss a lower form or path, which no later method would mend, and a measured barrier can include trapping or be along a harder direction.", "methods": [{"method": "r²SCAN", "program": "dft", "how": "Plane-wave PAW DFT, on the host's r²SCAN lattice, with the supercell fixed and all atoms free. Forms were relaxed from many starts and joined by climbing-image elastic bands, in r²SCAN at 420 eV, in 96 sites with one mean-value k-point. The search then went on from its low forms and hops in 240 sites with the Γ point. In all it took 131 relaxations and 93 bands in r²SCAN. r²SCAN's barrier is from single points on the deciding structures, at 520 eV with one mean-value k-point. Those runs were made earlier, and aren't among the times below.", "known_error": "It missed 5 measured barriers in oxides by 0.42 eV on average (at worst 1.16 too low).", "barrier_eV": 2.17}, {"method": "HSE06", "program": "dft", "how": "r²SCAN's value, plus the change from r²SCAN to HSE06 in self-consistent single points, in 96 sites at 520 eV with one mean-value k-point.", "known_error": "It missed 5 measured barriers in oxides by 0.44 eV on average (at worst 1.17 too low).", "barrier_eV": 2.03}, {"method": "RPA+ on r²SCAN's orbitals", "program": "dft", "how": "r²SCAN's value, plus the change from r²SCAN to exact exchange with random-phase correlation and a local short-range correction, evaluated once on r²SCAN's orbitals. That is for the whole cell of 96 sites at 500 eV, without the cores' correlation, at the one k-point (½, ½, 0).", "known_error": "It missed 5 measured barriers in oxides by 0.47 eV on average (at worst 1.16 too low). Another k-point moved its change by up to 0.24 eV in a test with a small gap, and by 0.03 or less in four others.", "barrier_eV": 2.3, "each_run_with_its_scf": ["29.1 minutes on 32 vCPUs, with 26 GiB", "26.9 minutes on 32 vCPUs, with 27 GiB"]}, {"method": "RPA+ on HSE06's orbitals", "program": "dft", "how": "HSE06's value, plus the change from HSE06 to exact exchange with random-phase correlation and a local short-range correction, evaluated once on HSE06's orbitals. That is for the whole cell of 96 sites at 500 eV, without the cores' correlation, at the one k-point (½, ½, 0).", "known_error": "It missed 5 measured barriers in oxides by 0.47 eV on average (at worst 1.16 too low). Other k-points moved its change by up to 0.05 eV in five hops in Si and Ge.", "barrier_eV": 2.3, "each_run_with_its_scf": ["34.8 minutes on 32 vCPUs, with 39 GiB", "34.3 minutes on 32 vCPUs, with 39 GiB"]}, {"method": "CCSD(T) embedded in RPA+", "program": "dft", "how": "The value in RPA+ on HSE06's orbitals, plus the change when coupled cluster with singles, doubles and perturbative triples replaces it for a region around the defect, in the same cell and at the same k-point. It keeps about 8 to 11 virtual natural orbitals for each occupied one, with an MP2 correction for more. The rest of the crystal stays in RPA+.", "known_error": "It missed 5 measured barriers in oxides by 0.46 eV on average (at worst 1.13 too low). A larger region or more virtual orbitals moved it by up to 0.03 eV in five simple closed-shell hops.", "why_null": "It wasn't run, since a region of whole shells, with all the nearest neighbours of the atoms that change, would have over about 48 occupied orbitals, the limit that was set for these machines' memory.", "barrier_eV": null}], "structures": {"about": "r²SCAN's places in the smaller cell, in Å, of the atoms near the change, at the minimum and then at the saddle, where like atoms are paired by nearness. The saddle needn't lie beside the minimum, so the arrows needn't show a single hop, and an atom's periodic image may be nearer to the guest than the place that is shown.", "unit_cell_ang": [[5.154, 0.0, 0.0], [0.0, 5.226, 0.0], [-0.872, 0.0, 5.259]], "supercell_ang": [[-1.744, 0.0, 10.518], [9.436, 0.0, 5.259], [-0.872, 10.451, 5.259]], "atoms": ["In 0.00 0.00 0.00 → 0.92 1.23 0.46", "Zr 0.96 2.72 0.94 → -0.05 3.05 2.39", "O -0.40 1.10 1.66 → -0.54 1.10 1.76", "O -0.82 3.67 0.63 → -0.90 3.60 0.70", "O 1.56 4.12 2.35 → 1.54 4.23 2.44", "O 2.49 1.48 -0.13 → 2.82 1.33 -0.16", "O 0.17 1.85 -1.00 → 0.18 1.82 -1.31", "O -1.29 4.55 3.27 → -1.22 4.47 3.25", "O -0.97 -1.62 0.75 → -0.84 -1.41 0.62", "O -0.39 -0.68 -1.95 → -0.39 -0.75 -2.11", "O -0.73 1.96 4.23 → -0.72 2.05 4.12", "O 1.97 4.15 -0.27 → 2.07 4.19 -0.34", "O 1.88 -1.00 -0.34 → 1.88 -0.99 -0.31", "O 1.98 1.56 2.51 → 1.75 1.66 2.56", "Zr 1.63 0.48 -2.04 → 1.38 0.26 -2.10", "Zr -2.36 -0.03 1.55 → -2.22 -0.09 1.38", "Zr 3.15 0.00 1.35 → 3.29 -0.11 1.37", "O 1.49 -1.14 2.26 → 1.52 -1.06 2.33", "O 1.12 4.16 4.95 → 1.10 4.17 4.95", "O -2.68 1.41 -0.01 → -2.69 1.44 -0.05", "Zr 0.89 -2.76 0.98 → 0.84 -2.60 0.95", "Zr 0.42 5.66 3.54 → 0.51 5.81 3.64", "Zr 0.43 0.40 3.57 → 0.42 0.25 3.65", "Zr -2.48 3.04 4.01 → -2.67 3.01 4.10", "Zr -1.69 -2.30 -1.29 → -1.63 -2.18 -1.27", "Zr -2.03 5.18 1.36 → -2.10 5.27 1.33", "Zr 2.70 3.02 3.96 → 2.76 3.04 4.02"]}, "run_times": ["r²SCAN single point, in the DFT code, 2 runs (97 atoms): 12 s each on 16 vCPUs (AMD EPYC).", "HSE06 single point, in the DFT code, 2 runs (97 atoms): 64 s each on 16 vCPUs (AMD EPYC).", "RPA+ single point on r²SCAN's orbitals, in the DFT code, 2 runs (97 atoms): 1,615 to 1,748 s each on 32 vCPUs (AMD EPYC).", "RPA+ single point on HSE06's orbitals, in the DFT code, 2 runs (97 atoms): 2,057 to 2,088 s each on 32 vCPUs (AMD EPYC)."]}